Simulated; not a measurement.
{"formula": "Y2In2SeS3", "space_group": "P3m1", "property": "Pockels effect", "method": {"name": "r²SCAN perturbation theory for χ⁽²⁾, the Raman tensors and the Born charges, and r²SCAN+rVV10 finite displacements for the vibrations at Γ, in a clamped cell at 0 K and at low optical frequency", "program": "The DFT code, with our own scripts for combining those by Veithen, Gonze and Ghosez's formula", "known_error": "In our tests on three crystals whose gaps in r²SCAN are under 1.5 eV, CdSe's r was 0.9 times the measured one, GaAs's 1.4 times, and CuCl's had the wrong sign."}, "notes": ["r is in Voigt's notation, with x along a and z along c. Symmetry gives the entries that aren't listed, and all change sign in the inverted crystal.", "Each largest value is over all polarisations of the light and directions of the field. The field's sense, which isn't given, is the one that makes r positive, and its parts' signs follow that.", "A field E changes the refractive index n by −n³rE/2."], "caution": "The crystal's structure or ground state is in some doubt; see the notes after the results.", "structure": {"cell": {"a": 3.983, "c": 15.096}, "sites": [["Y", "1a", 0, 0, 0], ["Y", "1a", 0, 0, 0.4925], ["In", "1b", "1/3", "2/3", 0.2438], ["In", "1c", "2/3", "1/3", 0.7508], ["Se", "1b", "1/3", "2/3", 0.6049], ["S", "1b", "1/3", "2/3", 0.9022], ["S", "1c", "2/3", "1/3", 0.1015], ["S", "1c", "2/3", "1/3", 0.3953]], "relaxed_in": "r²SCAN+rVV10", "starting_structure": "a calculated one from the Open Quantum Materials Database"}, "values": {"largest_r_pm_per_V": 7.36, "largest_n3r_pm_per_V": 182, "largest_n3r_over_the_permittivity_along_the_field_pm_per_V": 3.61, "of_the_largest_r": {"light_polarised": "along c", "field": "along c", "electrons_part_pm_per_V": 0.8, "ions_part_pm_per_V": 6.56, "clamped_permittivity_along_the_field": 50.4, "vibrations_that_give_most": [{"frequency_cm-1": 69, "part_pm_per_V": 5.46, "kinetic_energy": "54% on In, 22% on Se and 18% on S"}, {"frequency_cm-1": 244, "part_pm_per_V": 0.97, "kinetic_energy": "52% on S and 42% on Y"}]}, "r_pm_per_V": {"r33": -7.36, "r22": -0.52, "r13": 0.32, "r51": -0.14}, "electrons_parts_pm_per_V": {"r33": -0.8, "r22": -0.29, "r13": -0.09, "r51": -0.08}, "ions_parts_pm_per_V": {"r33": -6.56, "r22": -0.23, "r13": 0.4, "r51": -0.06}, "refractive_indices_for_light_polarised": {"across c": 2.766, "along c": 2.911}}, "ground_state": {"method": "r²SCAN+rVV10", "program": "dft", "energy_above_hull_meV_per_atom": 87, "magnetic_order": "none"}, "notes_on_the_results": {"notes": ["The electrons' response keeps r²SCAN's own gap, which is about 1.1 eV on its k-mesh, though a mesh can miss the band edges. The cell is clamped, as above its acoustic resonances, so the part that a piezoelectric strain adds is left out.", "The product n³r is largest for about the same light and field as r.", "The ratio of n³r to the clamped permittivity along the field is largest for about the same light and field as r.", "The remaining notes are on the crystal's structure and ground state.", "At its size, the gap in r²SCAN+rVV10 is typically 20 to 40% too narrow, by our tests, and can be under half the real one."]}, "run_times": {"this_property": ["r²SCAN DFPT Raman tensors and χ⁽²⁾ with their ground state (8 atoms, 72 k-points, 300-point k-mesh for the density and further k-points of its own for the field's response): 3.1 min on 16 vCPUs (Intel Xeon).", "r²SCAN+rVV10 finite-difference Γ-point phonons with their ground state (8 atoms, 98 k-points): 62 s on 16 vCPUs (Intel Xeon).", "r²SCAN DFPT permittivity and Born charges with their ground state (8 atoms, 98 k-points, further k-points of its own for the field's response): 33 s on 16 vCPUs (Intel Xeon).", "Together these used 75 vCPU-minutes."]}}